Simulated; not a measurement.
{"formula": "Mg3ZrAg2", "space_group": "P4/mmm", "property": "Bader charges", "method": {"name": "r²SCAN, with Bader's analysis of the density", "program": "our DFT code", "known_error": "In our tests on over 100 crystals, our DFT code's and VASP's mean charges of an element differed by 0.01 e in the median, and by about 0.3 e at most, in perchlorates, where our DFT code's match a calculation with all the electrons."}, "notes": ["Sites are numbered by element in the order of the structure's list, and are given only where an element's atoms differ by 0.05 e or more.", "A Bader charge is not an oxidation state: in a salt it's usually smaller, and in an alloy it also counts how the atoms share the space.", "Our own script averages the atoms' charges, and gives any maximum of the density on a bond between two like atoms of a non-metal or metalloid to those atoms.", "Electrons between the atoms, as in an electride, count as an atom's unless the density has a maximum there.", "The remaining notes are on the crystal's structure and ground state.", "r²SCAN can give a metal moments that are too large, or that the real one lacks, and can choose the wrong order."], "caution": "The crystal's structure or ground state is in some doubt; see the notes after the results.", "values": {"mean_charges_e": {"Mg": 1.42, "Zr": -1.01, "Ag": -1.63}, "charges_of_unlike_sites_e": {"Mg1": 1.55, "Mg2": 1.36}, "mean_basin_volumes_Å3": {"Mg": 7.2, "Zr": 35.0, "Ag": 30.4}}, "structure": {"cell": {"a": 3.195, "c": 11.488}, "sites": [["Mg", "1a", 0, 0, 0], ["Mg", "2g", 0, 0, 0.3037], ["Zr", "1d", 0.5, 0.5, 0.5], ["Ag", "2h", 0.5, 0.5, 0.1529]], "relaxed_in": "r²SCAN", "starting_structure": "a calculated one from the Alexandria database"}, "ground_state": {"method": "r²SCAN", "program": "our DFT code", "energy_above_hull_meV_per_atom": 35, "magnetic_order": "antiferromagnetic", "kind_of_order_is_decided_in_this_method": false}, "notes_on_the_results": {"notes": ["The remaining notes are on the crystal's structure and ground state.", "The magnetic order is undecided, since the lowest states are too close to rank with confidence.", "In its magnetic order, a distortion strains the crystal by up to 0.5% and shifts atoms by up to 0.03 Å, which is averaged out in the structure that is given."]}, "run_times": {"this_property": ["Our DFT code, r²SCAN single point with Bader charges (24 atoms, 256 k-points, spin-polarised): 3.1 min on 16 vCPUs (AMD EPYC)."]}}